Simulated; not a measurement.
{"formula": "La2In3Si", "space_group": "Pmm2", "property": "electric field gradients and quadrupole couplings", "method": {"name": "r²SCAN", "program": "dft", "known_error": "In our tests on 74 crystals, 83 quadrupole couplings of various elements lay typically 10% from the measured ones, and within 25% four times in five, though small ones can be far off."}, "notes": ["The gradients are for atoms at rest. Vzz is the tensor's principal value of largest size. A coupling is the size of eQVzz/h, for the isotope's tabulated quadrupole moment Q (Stone, IAEA, INDC(NDS)-0833, 2021). A site's number counts its element's sites in the structure's order.", "Spin–orbit coupling is left out, which can move the gradients at and beside In. In our tests it moved some heavy elements' by next to nothing, and Bi's in Bi₂Se₃ by over half."], "caution": "Some of these results are doubtful; see the notes after them.", "structure": {"cell": {"a": 4.626, "b": 4.457, "c": 8.008}, "sites": [["La", "1a", 0, 0, 0], ["La", "1c", 0.5, 0, 0.4714], ["In", "1b", 0, 0.5, 0.3135], ["In", "1b", 0, 0.5, 0.6561], ["In", "1d", 0.5, 0.5, 0.8329], ["Si", "1d", 0.5, 0.5, 0.1561]], "relaxed_in": "r²SCAN", "starting_structure": "a guess, made by putting other elements into a known structure and scaling its cell"}, "values": {"sites": {"La1": {"Vzz_1e21_V_per_m2": -3.21, "asymmetry": 0.88, "isotope": "139La", "quadrupole_coupling_size_MHz": 16.0, "highest_NQR_line_MHz": 3.14}, "La2": {"Vzz_1e21_V_per_m2": 3.02, "asymmetry": 0.96, "isotope": "139La", "quadrupole_coupling_size_MHz": 15.1, "highest_NQR_line_MHz": 2.91}, "In1": {"Vzz_1e21_V_per_m2": -6.53, "asymmetry": 0.75, "Vzz_axis": "along b", "isotope": "115In", "quadrupole_coupling_size_MHz": 122, "highest_NQR_line_MHz": 19.4}, "In2": {"Vzz_1e21_V_per_m2": -1.07, "asymmetry": 0.28, "Vzz_axis": "along a", "isotope": "115In", "quadrupole_coupling_size_MHz": 20.1, "highest_NQR_line_MHz": 3.32}, "In3": {"Vzz_1e21_V_per_m2": -3.17, "asymmetry": 0.29, "Vzz_axis": "along a", "isotope": "115In", "quadrupole_coupling_size_MHz": 59.1, "highest_NQR_line_MHz": 9.79}, "Si": {"Vzz_1e21_V_per_m2": -2.73, "asymmetry": 0.46}}}, "ground_state": {"method": "r²SCAN", "program": "dft", "energy_above_hull_meV_per_atom": 63, "magnetic_order": "none"}, "notes_on_the_results": {"notes": ["By Löwdin's projections, In1's p orbital along the axis of Vzz holds 0.89 electrons, and the two across it 0.70 each on average; In2's p orbital along the axis of Vzz holds 0.75 electrons, and the two across it 0.79 each on average; In3's p orbital along the axis of Vzz holds 0.77 electrons, and the two across it 0.77 each on average. These counts move charge from anions to cations, so they compare only between sites with like neighbours, and to about 0.03 electron. In our tests an imbalance of under 0.2 electron followed the gradient poorly.", "At La1, La2 and Si, a coarser mesh of k-points may change the gradient by up to a quarter, or by 0.04 × 10²¹ V/m² where it is small.", "Where the asymmetry is near 1, Vzz's sign and axis say little."]}, "run_times": {"this_property": ["r²SCAN single point with electric field gradients, 2 runs (6 atoms): 18 s (2,366 k-points) and 18 s (1,176 k-points) on 16 vCPUs (AMD EPYC).", "r²SCAN single point (6 atoms, 540 k-points): 33 s on 4 vCPUs (AMD EPYC).", "Together these used 12 vCPU-minutes."]}}